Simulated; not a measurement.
{"formula": "Ba3Bi2O6", "space_group": "P-1", "property": "Seebeck coefficient against doping and temperature", "of": {"carriers": "electrons"}, "method": {"name": "Boltzmann equation at a constant relaxation time, on HSE06's bands with spin–orbit coupling, as our own script fitted them to its levels and r²SCAN's", "program": "Our DFT code and BoltzTraP2 26.3.1", "known_error": "In our only tests with gaps over 1 eV in r²SCAN, on three oxides and TiCoSb, whose gaps reach 2.2 eV, it fell short of all 14 measured coefficients, typically by a third. Our checks add no k-points between the lines that a note describes, so a value can occasionally be off by several times what they show, above all where many bands cross near an edge, as in a supercell."}, "notes": ["Each mass is that of one parabolic band with as many electrons and the same conductivity or Seebeck coefficient.", "The values without an axis are for grains of all orientations side by side. In so low a symmetry the axes are the conductivity's principal ones, which are found anew at each doping and temperature.", "While one sign of carrier conducts, the coefficient depends on how the relaxation time changes with energy, and not on its length. The second set of values has scattering in proportion to the density of states, which in doped crystals missed measurements by more, nearly always falling short, and sometimes had the wrong sign.", "The highest power factor is sought among the dopings of 10¹⁷ to 10²¹ per cm³ that give the coefficient the carriers' own sign, and leave the Fermi level within 0.5 eV of the gap.", "Doping only moves the Fermi level in the static crystal's bands, which is crude at 10²¹ per cm³. Phonon drag and polarons are left out, and whether the crystal can be so doped or so heated isn't calculated."], "values": {"net_doping_per_cm3": [1e+18, 1e+19, 1e+20, 1e+21], "seebeck_coefficient_microvolt_per_K": {"300 K": [-663, -464, -266, -58], "600 K": [-712, -513, -314, -116], "900 K": [-747, -548, -350, -154]}, "seebeck_coefficient_with_scattering_by_density_of_states_microvolt_per_K": {"300 K": [-619, -420, -225, -43], "600 K": [-699, -500, -303, -118], "900 K": [-749, -551, -354, -166]}, "seebeck_coefficient_by_axis_microvolt_per_K": {"best conducting": {"300 K": [-666, -467, -268, -55], "600 K": [-707, -508, -309, -106], "900 K": [-740, -542, -343, -148]}, "second": {"300 K": [-659, -460, -263, -67], "600 K": [-734, -536, -338, -150], "900 K": [-773, -575, -377, -179]}, "third": {"300 K": [-656, -457, -259, -55], "600 K": [-701, -502, -303, -98], "900 K": [-727, -529, -330, -127]}}, "conductivity_over_relaxation_time_1e18_per_ohm_m_s": {"300 K": [0.0073, 0.073, 0.7, 4.4], "600 K": [0.004, 0.04, 0.39, 2.9], "900 K": [0.0028, 0.028, 0.28, 2.3]}, "conductivity_over_relaxation_time_by_axis_1e18_per_ohm_m_s": {"best conducting": {"300 K": [0.014, 0.14, 1.3, 8.6], "600 K": [0.0074, 0.074, 0.71, 5.2], "900 K": [0.0051, 0.051, 0.5, 4.0]}, "second": {"300 K": [0.0046, 0.046, 0.43, 2.7], "600 K": [0.0027, 0.027, 0.26, 2.1], "900 K": [0.0022, 0.022, 0.21, 1.9]}, "third": {"300 K": [0.0037, 0.037, 0.35, 2.1], "600 K": [0.0019, 0.019, 0.18, 1.3], "900 K": [0.0013, 0.012, 0.12, 0.95]}}, "fermi_level_above_the_conduction_band_bottom_eV": {"300 K": [-0.15, -0.09, -0.03, 0.05], "600 K": [-0.35, -0.23, -0.11, 0.03], "900 K": [-0.57, -0.39, -0.21, -0.01]}, "conductivity_mass_in_electron_masses": {"300 K": [3.9, 3.9, 4.0, 6.3], "600 K": [7.1, 7.1, 7.3, 9.8], "900 K": [9.9, 9.9, 10, 12]}, "seebeck_mass_in_electron_masses": {"300 K": [3.7, 3.7, 3.6, 2.0], "600 K": [2.7, 2.7, 2.7, 2.1], "900 K": [2.4, 2.4, 2.3, 2.1]}, "highest_power_factor_over_relaxation_time_1e10_W_per_m_K2_s": {"300 K": 5.6, "600 K": 5.3, "900 K": 5.8}, "doping_at_that_power_factor_per_cm3": {"300 K": 2e+20, "600 K": 4e+20, "900 K": 6e+20}, "seebeck_coefficient_at_that_power_factor_microvolt_per_K": {"300 K": -199, "600 K": -198, "900 K": -195}, "gap_of_these_bands_eV": 3.99}, "structure": {"cell": {"a": 6.344, "b": 9.93, "c": 12.091, "alpha": 74.26, "beta": 89.59, "gamma": 71.58}, "sites": [["Ba", "1a", 0, 0, 0], ["Ba", "2i", 0.1159, 0.7279, 0.7838], ["Ba", "2i", 0.1799, 0.6026, 0.1997], ["Ba", "2i", 0.4065, 0.2095, 0.4254], ["Ba", "2i", 0.4925, 0.0343, 0.799], ["Bi", "2i", 0.0475, 0.8916, 0.3836], ["Bi", "2i", 0.2535, 0.5029, 0.5742], ["Bi", "2i", 0.3497, 0.3398, 0.989], ["O", "2i", 0.0278, 0.4212, 0.3456], ["O", "2i", 0.1181, 0.8757, 0.2193], ["O", "2i", 0.2229, 0.0391, 0.3699], ["O", "2i", 0.2579, 0.9453, 0.6676], ["O", "2i", 0.2758, 0.32, 0.1562], ["O", "2i", 0.2798, 0.1553, 0.9752], ["O", "2i", 0.3049, 0.7449, 0.9835], ["O", "2i", 0.3115, 0.279, 0.6396], ["O", "2i", 0.4449, 0.5557, 0.6853]], "relaxed_in": "r²SCAN", "starting_structure": "a guess, made by putting other elements into another crystal's structure, and relaxing or resizing it with learned potentials"}, "ground_state": {"method": "r²SCAN", "program": "our DFT code", "energy_above_hull_meV_per_atom": 0, "magnetic_order": "none"}, "notes_on_the_results": {"notes": ["The bands are r²SCAN's, corrected by a fit to HSE06's own levels at 34 k-points. Near the edges the fit misses a point that is left out of it by about 3 meV, on average.", "The bands have a gap of 3.99 eV.", "Within 0.3 eV of their bottom, the conduction bands have minima at Γ (one valley), at a point near k = (0.3, 0.56, −0.06) (2 valleys, 0.01 eV higher), at the zone-boundary point k = (0, 0.5, 0) (one valley, 0.14 eV higher), at a point near k = (0.45, 0.65, 0.17) (2 valleys, 0.14 eV higher) and further off at other points. Here k is in the reciprocal axes of the conventional cell. Valleys with a barrier of under 15 meV between them count as one. Where two bands cross, the interpolation can make the crossing look like a valley.", "The sums count the calculated bands' states within 1.2 eV of the band edges, with BoltzTraP2's limit on the Fermi function's argument (fd._FD_XMAX) set to 60. For the second set, our script finds the mean squared velocity at each energy in bins of 0.005 meV, on up to eight randomly shifted k-meshes.", "BoltzTraP2 interpolated the bands from 357 k-points that symmetry leaves distinct, and misses further points near the edges by about 2 meV. The crystal's lattice planes lie up to 11.6 Å apart, so each k-point near a band edge was put on a line of 12 across the zone, at right angles to those planes. As a check, the sums were repeated with lines of half as many, and with a Fourier series that is smoother from one line to the next, each time with other random shifts. That changes the given tables of Seebeck coefficients and conductivities by 2% or less, with a coefficient's size taken as at least 86 μV/K and at most 500.", "The remaining notes are on the crystal's structure and ground state.", "An estimate puts this formula's other structure higher. It rests on a stored DFT result in VASP's r²SCAN, shifted by a fit to the scale of our DFT code's r²SCAN. Only the shift depends on a structure that a learned potential relaxed.", "Without spin–orbit coupling, a wide gap in r²SCAN of an oxide of Bi is typically within about 10% of the measured edge of absorption."]}, "run_times": {"this_property": ["Our DFT code, r²SCAN+SOC single point with band energies, 5 runs (33 atoms, 18 k-points): from 39 s (bands at 28 k-points) to 3.0 min (bands at 48 k-points) on 16 vCPUs, summing to 7.8 min.", "Gaussian-process model of a hybrid's correction to the bands, 3 runs: 2 s each on 4 vCPUs (AMD EPYC), summing to 6 s.", "Our DFT code, HSE06+SOC single point with band energies, 5 runs (33 atoms, 6 k-points, bands at 6 k-points, light settings): 2.8 to 4.5 min each on 32 vCPUs (Intel Xeon), summing to 18 min.", "Our DFT code, r²SCAN+SOC single point with band energies, 5 runs (33 atoms, 18 k-points): from 2.4 min (bands at 52 k-points) to 3.2 min (bands at 51 k-points) on 16 vCPUs (Intel Xeon), summing to 14 min.", "BoltzTraP2, band interpolation and Boltzmann transport, 3 runs (33 atoms, 25 bands): from 33 s (180 irreducible k-points) to 45 s (357 irreducible k-points) on 4 vCPUs (AMD EPYC), summing to 2.0 min.", "BoltzTraP2, band interpolation and search for valleys (33 atoms, 25 bands, 106 irreducible k-points): 5 s on 4 vCPUs (AMD EPYC).", "Together these used 16 vCPU-hours."]}}